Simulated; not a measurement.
{"formula": "BaBeAsH", "space_group": "P4/nmm", "property": "spin–orbit splittings at the band edges", "method": {"name": "r²SCAN with spin–orbit coupling", "program": "dft", "known_error": "In our tests on 11 semiconductors with no atom heavier than tellurium, r²SCAN's split-off energies were typically 5% under the measured ones (in Carrier and Wei, arXiv:cond-mat/0403409), while its gaps are usually too narrow, and its spin splittings have had only one test against measurement (Sakano et al., arXiv:1205.3005)."}, "notes": ["The bands, and so the gap, were made self-consistent with spin–orbit coupling, with no atom moved.", "The crystal has an inversion, which with time reversal keeps every level twofold, so no band's spins are split.", "The remaining notes are on the crystal's structure and ground state.", "The gap in r²SCAN is typically 20 to 30% too narrow, by our tests."], "structure": {"origin_choice": 2, "cell": {"a": 4.024, "c": 9.548}, "sites": [["Ba", "2c", 0.25, 0.25, 0.3267], ["Be", "2a", 0.75, 0.25, 0], ["As", "2c", 0.25, 0.25, 0.867], ["H", "2b", 0.75, 0.25, 0.5]], "relaxed_in": "r²SCAN", "starting_structure": "a calculated one, made by putting other elements into a structure from the Materials Project or the Crystallography Open Database and relaxing it with the learned potential PET-OMat"}, "values": {"r²SCAN_gap_without_the_coupling_eV": 1.24, "r²SCAN_gap_with_the_coupling_eV": 1.13, "valence_top_at": "Γ", "conduction_bottom_at": "Z", "valence_spin_splitting_meV": 0, "valence_spin_splitting_coefficient_α_eV_Å": 0, "conduction_spin_splitting_meV": 0, "conduction_spin_splitting_coefficient_α_eV_Å": 0}, "ground_state": {"method": "r²SCAN", "program": "dft", "energy_above_hull_meV_per_atom": 102, "magnetic_order": "none"}, "notes_on_the_results": {"notes": ["Without the coupling, neither edge is a threefold level that lies clear of the other bands, so no split-off energy is given.", "The remaining notes are on the crystal's structure and ground state.", "The crystal lies 102 meV per atom above another structure of this formula, one from our own calculations in space group P3m1."]}, "run_times": {"this_property": ["r²SCAN+SOC single point with band energies (8 atoms, 64 k-points, with a search for the band edges over many further k-points): 9 s on 16 vCPUs (Intel Xeon)."]}}